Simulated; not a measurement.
{"formula": "TiTa6Sn", "space_group": "Amm2", "property": "orbital make-up of the electronic states", "method": {"name": "r²SCAN, with Löwdin's projections of the states", "program": "our DFT code", "known_error": "In our tests on 61 crystals, our DFT code and VASP agreed within 0.05 eV on a centre and 1 point on a share nine times in ten, but another choice of orbitals often changes a share by 10 to 60% of itself, and typically moves a centre by 0.1 eV, or by 0.3 for an early metal's d and 0.7 for a metal's p."}, "notes": ["Our DFT code projects the states on free atoms' orbitals, made orthogonal by Löwdin's method, and our own script averages over energy, so counts and shares are approximate.", "A shell's centre is the mean energy of the middle 80% of its filled states, over all its element's atoms, and its marks are the means around their 10% and 90% points. Its count includes its share of the bonds, so a formally empty shell has one too.", "Energies are from the Fermi level, and states are counted down to −17 eV. A shell may have gaps between its marks, so its centre is a mean and needn't be a level. Weight in a distant band can pull a mark far out, and the centre too.", "Densities of states are of both spins, and are converged to about 5%, except beside narrow peaks and in dips. Those at the Fermi level are averaged over about 0.1 eV, so beside a steep edge they take in its tail.", "The rest of the states lies in shells that aren't named, such as most elements' outer s, or in no orbital, as between the atoms. Most metals' empty p shells aren't projected on, so their neighbours' counts and shares take in part of that weight.", "These states are calculated without spin–orbit coupling, which would split Sn 5p and Ta 5d."], "caution": "The crystal's structure or ground state is in some doubt; see the notes after the results.", "structure": {"cell": {"a": 3.424, "b": 9.25, "c": 9.235}, "sites": [["Ti", "2a", 0, 0, 0], ["Ta", "2a", 0, 0, 0.4849], ["Ta", "2b", 0.5, 0, 0.239], ["Ta", "4d", 0, 0.2424, 0.2409], ["Ta", "4e", 0.5, 0.2493, 0.4909], ["Sn", "2b", 0.5, 0, 0.7446]], "relaxed_in": "r²SCAN", "starting_structure": "a calculated one from the Alexandria database"}, "values": {"filled_shells": {"Ti 3d": {"electrons_per_atom": 2.9, "centre_eV": -1.38, "lower_mark_eV": -3.6, "upper_mark_eV": -0.2}, "Ta 5d": {"electrons_per_atom": 4.0, "centre_eV": -1.9, "lower_mark_eV": -4.0, "upper_mark_eV": -0.4}, "Sn 5s": {"electrons_per_atom": 1.3, "centre_eV": -8.6, "lower_mark_eV": -9.9, "upper_mark_eV": -4.7}, "Sn 5p": {"electrons_per_atom": 3.0, "centre_eV": -3.56, "lower_mark_eV": -6.1, "upper_mark_eV": -1.1}}, "states_at_the_fermi_level_per_eV_per_atom": 1.0, "mean_states_per_eV_per_atom_in_ranges_from_the_fermi_level": {"−1.5 to 0 eV": 1.17, "−0.3 to 0 eV": 0.97, "0 to 0.3 eV": 0.89, "0 to 1.5 eV": 0.74}, "shares_at_the_fermi_level_percent": {"Ta 5d": 68, "Ti 3d": 17, "Sn 5p": 2, "Sn 5s": 1, "the rest": 12}, "states_at_the_fermi_level_per_eV_per_atom_of_its_element": {"Ti 3d": 1.35, "Ta 5d": 0.91, "Sn 5s": 0.051, "Sn 5p": 0.19}}, "ground_state": {"method": "r²SCAN", "program": "our DFT code", "energy_above_hull_meV_per_atom": 75, "magnetic_order": "ferromagnetic", "kind_of_order_is_decided_in_this_method": false}, "notes_on_the_results": {"notes": ["Within 1.5 eV of the Fermi level the density of states, per eV and atom and averaged over about 0.1 eV, is highest (1.69) at −1.45 eV. It stays above half of that from −1.88 to +0.23 eV, which reaches beyond those 1.5 eV. Within 1.5 eV of the Fermi level it is lowest (0.60) at the upper end of that range.", "The remaining notes are on the crystal's structure and ground state.", "The magnetic order is undecided, since the lowest states are too close to rank with confidence. DFT often gives a metal weak moments that the real one lacks, so this one's may not be real."]}, "run_times": {"this_property": ["Our DFT code, r²SCAN single point with density of states, 2 runs (8 atoms, 1,900-point k-mesh for the density of states, spin-polarised): 2.2 min (360 k-points) and 3.1 min (1,024 k-points) on 16 vCPUs (Intel Xeon)."]}}